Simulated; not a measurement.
{"subject": "Segregation of C as an interstitial to the coincidence interface of NiAl(110) with Ta-terminated WC-type TaN(0001)", "series": ["Guests as interstitials at the coincidence interface of NiAl(110) with Ta-terminated WC-type TaN(0001), in which the guest changes", "C as an interstitial at the interfaces of NiAl (CsCl type), in which the other material or the faces that meet changes"], "method": "Plane-wave PAW r²SCAN, at a cutoff of 510 eV, with no spin–orbit coupling, zero-point energy or entropy. The periodic cell has 296 sites and one guest for every 1.51 nm² of the interface, 11.8 Å from its images. Its size is fixed, and its second interface, whose atoms are held, is 12.5 Å away across the NiAl. The learned potential PET-MAD proposed forms at the interface from 66 starts. r²SCAN relaxed 6 of those forms, mostly the likeliest to be lowest. The perfect crystal, in a cell of 128 sites, was searched likewise. Throughout, the perfect crystal included, the guest is an added atom. It may prefer another sort of site, which isn't compared here. A guest beside a vacancy wasn't tried, and a large one may lie lower there. Nor was it tried on the sites of the TaN or inside that, where it may lie lower. Relaxations ran to 0.015 eV/Å, looser than the program's default, on 3 k-points with a Gaussian smearing of 0.25 eV. Each energy is a single point on 17 k-points, at a smearing of 0.15 eV, with a search for lower electronic states, extrapolated to no smearing. In those the program solves a few k-points and interpolates to the rest, which isn't its default, and the search's trials take a coarser mesh. The other cells' meshes are about as dense. The other methods are such single points on r²SCAN's lowest structures, scaled to their own volume of NiAl: PBEsol (480 eV, lengths × 0.9993) and RPBE (480 eV, lengths × 1.0186). Neighbours are an element's atoms up to 1.25 times as far as its nearest. A segregation energy is a form's energy less that of the guest's lowest form in the perfect crystal, so a negative one means that the interface binds it. Whether the guest would dissolve or precipitate isn't tested.", "known_errors": "In our tests on 6 cases at interfaces, twice the area moved the lowest segregation energy by 0.04 eV on average (8% of the mean size, and at most 0.11 eV), and the change in the work of separation by 0.07 eV on average (8% of the mean size, and at most 0.18 eV). Harder searches on other potentials found a form over 0.05 eV lower, in the bulk or at the interface, in none of 20 random cases, and on the faces in 4 of 20. None of those tests had a compound wire or SiO2. An added guest in a conducting compound has many forms. ", "lab_check": "Too few measurements could be compared to pass or fail our segregation energies at interfaces. Against the only one, a loosely measured enthalpy at Al's interface with Al₂O₃, r²SCAN bound the guest too weakly, by 57% of the measured size.", "clean_interface": {"method": "r²SCAN", "surface_cells_of_wire_and_partner": [13, 20], "angle_between_their_shortest_lattice_vectors_deg": 16.1, "wire_strain_percent": 0, "partner_principal_strains_percent": [1.5, -0.6], "wire_thickness_A": 12.5, "partner_thickness_A": 11.0, "wire_atoms_in_a_full_layer": 26, "wire_atoms_added_at_the_interface": 0, "wires_outer_layers": [{"atoms": 26, "spacing_from_the_partners_first_layer_A": 2.31}], "pairs_across_the_interface": {"Al-N": {"shortest_A": 3.79}, "Al-Ta": {"shortest_A": 2.63, "within_3.49_A": {"pairs_per_nm2": 24.5, "mean_A": 2.92}}, "Ni-N": {"shortest_A": 3.62}, "Ni-Ta": {"shortest_A": 2.47, "within_3.53_A": {"pairs_per_nm2": 26.5, "mean_A": 2.9}}}, "work_of_separation_J_m2": 4.13, "work_of_parting_one_layer_within_the_wire_J_m2": 3.11, "found_by": "learned potentials' searches over translations and the number of the wire's formula units, with the lowest forms relaxed in r²SCAN. The orientation and termination were chosen, and the interface was kept sharp."}, "in_the_perfect_crystal": [{"form": "interstitial", "r²SCAN": {"nearest_site_of_the_clean_cell_A": 1.43, "guest_to_neighbours_A": {"Al": [1.85, 1.85], "Ni": [1.95, 1.95, 1.95, 1.95]}, "guest_Voronoi_volume_A3": 7.1, "largest_move_of_the_host_A": 0.42, "guest_Bader_charge_e": -1.99}}, {"form": "interstitial", "r²SCAN": {"nearest_site_of_the_clean_cell_A": 1.43, "guest_to_neighbours_A": {"Ni": [1.8, 1.8], "Al": [2.04, 2.04, 2.04, 2.04]}, "guest_Voronoi_volume_A3": 7.5, "largest_move_of_the_host_A": 0.37, "guest_Bader_charge_e": -2.45, "above_the_lowest_eV": 0.06}}], "at_the_interface": [{"form": "interstitial, 0.1 Å from the plane", "such_places_per_nm2": 0.66, "r²SCAN": {"nearest_site_of_the_clean_cell_A": 1.64, "guest_to_neighbours_A": {"Ni": [1.95, 2.0], "Al": [1.98], "Ta": [2.13, 2.14, 2.18]}, "guest_Voronoi_volume_A3": 9.2, "largest_move_of_the_host_A": 0.31, "guest_Bader_charge_e": -1.88, "segregation_energy_eV": -3.01}}, {"form": "interstitial, 0.2 Å from the plane", "such_places_per_nm2": 0.66, "r²SCAN": {"nearest_site_of_the_clean_cell_A": 1.47, "guest_to_neighbours_A": {"Ni": [1.9, 2.03], "Ta": [2.13, 2.17, 2.38], "Al": [2.17, 2.23]}, "guest_Voronoi_volume_A3": 8.9, "largest_move_of_the_host_A": 0.45, "guest_Bader_charge_e": -1.97, "segregation_energy_eV": -2.97}}, {"form": "interstitial, on the plane", "such_places_per_nm2": 0.66, "r²SCAN": {"nearest_site_of_the_clean_cell_A": 1.64, "guest_to_neighbours_A": {"Ni": [1.86, 1.95], "Al": [1.99], "Ta": [2.07, 2.12, 2.24]}, "guest_Voronoi_volume_A3": 8.6, "largest_move_of_the_host_A": 0.24, "guest_Bader_charge_e": -1.91, "segregation_energy_eV": -2.91}}, {"form": "interstitial, 0.2 Å from the plane", "such_places_per_nm2": 0.66, "r²SCAN": {"nearest_site_of_the_clean_cell_A": 1.59, "guest_to_neighbours_A": {"Al": [1.96, 2.07], "Ni": [2.03, 2.35], "Ta": [2.09, 2.21, 2.23]}, "guest_Voronoi_volume_A3": 8.8, "largest_move_of_the_host_A": 0.39, "guest_Bader_charge_e": -2.22, "segregation_energy_eV": -2.9}}, {"form": "interstitial, 0.2 Å from the plane", "such_places_per_nm2": 0.66, "r²SCAN": {"nearest_site_of_the_clean_cell_A": 1.62, "guest_to_neighbours_A": {"Ni": [1.91, 1.97], "Al": [2.14, 2.25], "Ta": [2.14, 2.16, 2.51]}, "guest_Voronoi_volume_A3": 9.1, "largest_move_of_the_host_A": 0.32, "guest_Bader_charge_e": -2.01, "segregation_energy_eV": -2.89}}, {"form": "interstitial, on the plane", "such_places_per_nm2": 0.66, "r²SCAN": {"nearest_site_of_the_clean_cell_A": 1.55, "guest_to_neighbours_A": {"Ni": [1.93], "Al": [1.96, 2.12], "Ta": [2.11, 2.12, 2.22]}, "guest_Voronoi_volume_A3": 9.4, "largest_move_of_the_host_A": 0.44, "guest_Bader_charge_e": -2.21, "segregation_energy_eV": -2.89}}], "lowest_form": {"segregation_energy_eV": {"r²SCAN": -3.01, "PBEsol": -2.99, "RPBE": -2.83}, "agreement": "The methods agree on the sign. In r²SCAN, PBEsol and RPBE the interface binds the guest. They span 0.18 eV, or 6% of the largest."}, "cohesion": {"method": "The cell is parted between its two materials by 13 Å of vacuum, with a dipole correction, and relaxed. The change in the work of separation is the guest's energy on the faces less that in its lowest form at the interface (Rice and Wang's measure), so a positive one strengthens it and a negative one embrittles it. This is ideal brittle parting, with no plasticity, and it matters only as far as the guest gathers there. r²SCAN relaxed 5 of the potential's forms on the faces. The two materials stay joined at the cell's second interface.", "lab_check": "This sort missed its lab check, of the sign of a guest's effect on adhesion. With the guest in the lowest form that counted on either face, r²SCAN (in some cases r²SCAN+rVV10) had the right sign in 12 of 13 cases where it lowers a measured adhesion, and in 6 of 11 where it raises one (3 of 11 before we found values on oxides' faces unsound, and stopped counting them). With the guest kept on the wire's face those were 9 of 13 and 9 of 11. Most of the measurements are loose, and a bare face can be far more reactive than a real one.", "doubts": ["Some of these results are doubtful; see the notes after them."], "with_the_guest_on_the_face_of_the_wire": {"form": "added, 0.3 Å beyond the outermost plane of the face of NiAl", "r²SCAN": {"guest_to_neighbours_A": {"Ni": [1.81, 1.81], "Al": [2.05, 2.05, 2.32]}, "largest_move_of_the_host_A": 0.33, "guest_Bader_charge_e": -1.95, "change_in_work_function_eV": -0.02, "segregation_energy_eV": -2.13}, "change_in_work_of_separation_eV_per_guest": {"r²SCAN": 0.88, "PBEsol": 1.04, "RPBE": 1.0}, "at_this_coverage": {"r²SCAN": {"J_m2": 0.09, "percent_of_the_clean_work": 2.3}}, "agreement": "The methods agree on the sign. In r²SCAN, PBEsol and RPBE it raises the work of this parting, which may not be the easiest. They span 0.16 eV, or 15% of the largest."}, "with_the_guest_on_the_face_of_the_other_material": {"form": "added, 1.1 Å beyond the outermost plane of the face of TaN", "r²SCAN": {"guest_to_neighbours_A": {"Ta": [2.05, 2.05, 2.06]}, "largest_move_of_the_host_A": 0.08, "guest_Bader_charge_e": -1.6, "change_in_work_function_eV": -0.05, "segregation_energy_eV": -3.63}, "change_in_work_of_separation_eV_per_guest": {"r²SCAN": -0.62, "PBEsol": -0.1, "RPBE": -0.52}, "at_this_coverage": {"r²SCAN": {"J_m2": -0.07, "percent_of_the_clean_work": -1.6}}, "agreement": "The methods agree on the sign. In r²SCAN, PBEsol and RPBE it lowers the work of this parting, which may not be the easiest. They span 0.52 eV, or 84% of the largest.", "on_another_form": "In PBEsol the change is that of another of r²SCAN's forms there, which lies lower in that method."}, "notes_on_the_results": {"doubts": ["A form on the faces that relaxed about 0.8 eV lower isn't counted, since in it the guest has sunk into the other material, or displaced one of its atoms.", "In r²SCAN, on the faces, the cell without the guest is magnetic, which may be an artefact.", "The clean NiAl parts more easily within itself, so this isn't where the joint would break, and its own atoms may also gain by staying on the other face."]}}, "structure": {"about": "The lowest form at the interface, relaxed in r²SCAN, in Å, from the guest outwards. The interface is normal to z.", "cell": [[-8.591, 8.099, 0.0], [-5.727, -12.149, 0.0], [-0.058, 0.435, 23.472]], "atoms": "C 0.00 0.00 0.00; Ni -1.36 -0.54 -1.28; Al 0.22 1.47 -1.30; Ni 1.32 -0.89 -1.21; Ta -1.23 -1.19 1.26; Ta 1.64 -0.33 1.32; Ta -0.56 1.66 1.30; N -0.05 0.04 2.77; Al -0.09 -2.89 -1.12; Al -2.60 1.61 -1.08; Al 2.90 1.12 -1.03; Al 0.10 -0.67 -3.24; Ta 0.96 -3.18 1.33; Ta 2.37 2.51 1.33; Ni -1.29 1.40 -3.18; Ni 1.60 1.30 -3.19; Ni -1.07 3.55 -0.97; Al -2.66 -2.56 -1.05; Ta -3.51 0.84 1.32; Ni 1.46 3.49 -0.92; N -0.77 -2.79 2.76; N 2.12 -1.96 2.78; N 0.66 2.87 2.78; N 2.82 0.87 2.79; Al 2.71 -2.85 -1.06; N -2.94 -0.77 2.75; N -2.23 2.06 2.78; Ni -4.00 -0.57 -0.96; Al -2.74 -0.65 -3.17; Al 2.95 -0.76 -3.07; Ni -1.29 -2.67 -3.18; Ni 1.45 -2.73 -3.12; Ta 1.61 -0.35 4.20; Ta -1.27 -1.17 4.18; Ta -0.55 1.67 4.19; Ni 4.37 -0.84 -0.93; Al 0.16 3.42 -3.11; Ta 0.17 4.44 1.34; Ta -1.97 -4.02 1.29; Ta -2.68 3.63 1.29; Ta 4.48 0.48 1.32; Ta 3.83 -2.38 1.32; Ta -4.16 -1.98 1.30; Ni 3.95 3.27 -0.82; Ni 1.39 -4.94 -0.88; Al -2.71 3.42 -3.02; Ni -4.14 1.36 -3.04; Ni -1.17 -5.12 -0.89; Ta 0.89 -3.18 4.19; Al 0.18 1.33 -5.18; Ta 2.32 2.48 4.19; Ni -1.28 -0.67 -5.21; Al 2.98 3.31 -3.11; Ni 4.35 1.26 -3.03; Ta -3.41 0.86 4.19; Ni 1.60 -0.71 -5.19; Ni -4.31 3.44 -0.88; N -0.08 0.05 5.63; Al 0.13 -4.82 -3.05; N 1.38 -4.79 2.79; Ni -4.06 -2.73 -3.08; Al -5.54 1.31 -1.01; N 4.96 -1.15 2.78; Al 0.20 5.71 -1.02; N 3.54 3.70 2.75; N -1.50 4.89 2.76; N -3.66 -3.60 2.74; Al 0.15 -2.73 -5.18; N -5.09 1.28 2.79; Al -2.74 1.33 -5.12; Ni 4.37 -2.74 -3.02; Al 5.72 1.46 -1.00; Ni -3.67 -4.67 -0.87; Al -2.77 5.33 -1.01; Ta -1.99 -3.99 4.18; Ta 3.75 -2.37 4.20; Al 3.03 1.31 -5.15; Ta 0.19 -5.96 1.37; Ta 0.17 4.50 4.19; Ta 4.47 0.46 4.20; Ta 3.03 -5.20 1.32; Ta -2.70 3.69 4.19; Ta -4.13 -1.98 4.19; Ni -1.28 3.34 -5.09; Al -5.42 -2.91 -1.01; Al -2.63 -4.74 -3.10; Ta 3.05 5.33 1.25; Al 2.97 5.34 -1.39; N 2.08 -1.97 5.64; N -0.79 -2.78 5.62; Ni -1.25 5.44 -3.01; Al -5.53 -0.73 -3.02; Ni 1.61 3.36 -5.14; Ta 5.26 3.30 1.31; N 2.79 0.87 5.64; N 0.64 2.89 5.62; Al 2.94 -4.79 -3.00; N -2.94 -0.76 5.63; N -2.23 2.08 5.64; Al -2.70 -2.74 -5.14; N -1.50 -5.60 2.76; N 4.25 -4.01 2.77; Ni 1.54 5.40 -3.20; N 1.35 5.72 2.74; Al 2.99 -2.74 -5.10; N 5.67 1.68 2.79; Al 5.82 -0.71 -3.00; N -5.80 -1.57 2.77; Ni -4.16 -0.71 -5.12; Ni 4.42 -0.73 -5.07; Ta -1.97 6.52 1.32; Ni -1.24 -4.76 -5.13; Ni 1.55 -4.74 -5.07; Al 0.17 -0.73 -7.21; Ta 1.59 -0.35 7.07; Ta -1.28 -1.15 7.06; Al 0.13 -7.21 -0.99; Ta -0.56 1.68 7.07; Ni -4.18 3.34 -5.02; Ta 0.17 -6.01 4.21; Ta 3.04 -5.21 4.21; Ni -1.28 1.30 -7.15; Ta 3.03 5.32 4.16; Al 0.13 5.38 -5.12; Ta 5.18 3.30 4.20; Ta 0.81 7.32 1.29; Ni 1.63 1.28 -7.21; N 1.36 -4.80 5.64; Ni 4.45 3.34 -5.11; N 4.94 -1.16 5.65; N 3.50 3.71 5.62; N -3.66 -3.59 5.63; N -1.51 4.91 5.64; Ni -1.21 -6.84 -3.17; Ni 1.55 -6.87 -3.00; Al -2.72 -0.74 -7.13; N -5.09 1.26 5.64; Ni -1.44 7.57 -0.93; Ni -1.27 -2.77 -7.18; Ta 0.87 -3.19 7.07; Al 5.86 1.29 -5.04; Al 3.06 -0.73 -7.18; Ta 2.30 2.49 7.06; Al -2.73 5.36 -5.04; Al 0.20 3.30 -7.12; Ni 1.60 -2.72 -7.20; Ta -3.42 0.86 7.08; Al -5.57 -2.75 -5.04; Ta -1.98 6.53 4.20; Al 0.20 7.44 -3.03; Al 3.05 5.36 -5.16; N -1.51 -5.61 5.62; Ni -4.11 -4.77 -5.09; N 4.23 -4.00 5.64; N 1.36 5.73 5.62; N 0.65 -7.62 2.80; N 5.65 1.67 5.64; N -5.80 -1.57 5.65; N -0.80 7.74 2.78; Al -2.72 3.32 -7.07; Ni -4.17 1.31 -7.09; Ta 3.73 -2.38 7.09; Ta -1.99 -3.99 7.07; Ta 4.45 0.46 7.08; Ta 0.16 4.52 7.06; Ta -4.14 -1.97 7.09; Ta -2.71 3.70 7.10; Ta 2.29 -8.03 1.33; N -0.08 0.06 8.47; Al 3.05 3.32 -7.18; Ta 0.88 7.34 4.18; Ni 4.49 1.30 -7.12; Al 0.18 -6.80 -5.14; Al 0.18 -4.77 -7.18; Ni -4.15 -2.78 -7.08; Ni 4.46 -2.76 -7.10; Ni -1.27 5.30 -7.09; N 2.04 -1.97 8.49; N -0.80 -2.76 8.48; N 0.63 2.91 8.46; Al 2.98 -6.79 -5.05; N 2.77 0.87 8.49; Al -2.69 -4.79 -7.14; N -2.95 -0.74 8.50; Ni -1.31 7.39 -5.01; Al 2.99 -4.76 -7.07; Al -5.58 -0.74 -7.08; N -2.21 2.08 8.52; Ni 1.59 5.36 -7.15; Al 5.89 -0.74 -7.06; Ni 1.81 -9.03 -0.96; Al 0.14 1.21 -9.20; Ta 0.15 -6.02 7.08; Ta 3.02 -5.21 7.08; Ni -1.34 -0.79 -9.19; Ta 3.02 5.33 7.06; Ta 5.16 3.29 7.08; Ta 2.31 -8.04 4.21; Al 0.11 -8.89 -3.04; Ni 1.63 -0.75 -9.25; N 0.64 -7.64 5.64; Ta -1.29 9.37 1.32; Al -2.75 1.25 -9.12; N -0.79 7.75 5.64; Al 0.14 -2.77 -9.23; Ni -1.21 3.25 -9.04; Al 3.12 1.28 -9.21; Ta -2.00 6.53 7.09; N 1.34 -4.82 8.50; N 3.47 3.72 8.47; N 4.91 -1.18 8.52; Ni 1.58 3.22 -9.23; N -3.64 -3.57 8.51; Ni -1.29 9.40 -2.98; N -1.52 4.93 8.51; Al -2.72 -2.84 -9.16; Ni -4.11 -0.78 -9.07; N -5.10 1.26 8.49; Ni -1.25 -6.80 -7.21; Ni 1.60 -6.82 -7.15; Al 3.10 -2.70 -9.18; Ta 1.55 -0.34 9.95; Ta -1.28 -1.12 9.93; Ta -0.49 1.68 9.96; Al 0.13 7.36 -7.05; Ta 0.88 7.36 7.07; Ni 4.59 -0.71 -9.16; N -1.51 -5.61 8.49; N 4.19 -4.00 8.53; Ni 1.58 -8.85 -5.04; N 1.36 5.74 8.47; N 5.62 1.66 8.52; Ta -1.26 9.37 4.20; N -5.82 -1.58 8.53; Ni -1.30 -4.81 -9.20; Ta 0.86 -3.18 9.94; Ni 1.66 -4.72 -9.21; Ni -4.18 3.33 -9.01; Ta 2.27 2.50 9.94; Ta -3.41 0.88 9.96; Al 0.15 5.27 -9.17; Ni 4.54 3.34 -9.21; Ta 3.64 -2.40 9.97; Ta -1.93 -3.97 9.95; Al -2.63 5.35 -9.11; Ta 0.17 4.57 9.89; Ta 4.41 0.44 9.96; Ta 2.30 -8.06 7.09; Al 5.94 1.35 -9.13; Al -5.58 -2.77 -9.07; Ta -4.14 -1.91 10.01; Ta -2.70 3.70 10.02; Al 2.99 5.28 -9.21; Ni -4.22 -4.84 -9.07; Al 0.04 -0.61 -11.22; Al 0.17 -8.81 -7.12; Al 0.22 -6.75 -9.21; N 0.60 -7.65 8.49; Ni 1.84 1.06 -11.25; N -0.80 7.74 8.51; Al -2.75 -0.95 -11.18; Ni -1.74 1.22 -11.37; Al 0.16 2.89 -11.23; Ta 3.00 -5.27 9.92; Ta 5.07 3.28 9.94; Al -2.71 3.31 -10.82; Ni 1.49 -2.59 -11.27; Ta 0.15 -6.07 9.97; Ta 3.01 5.34 9.94; Al 3.23 -0.90 -11.20; Ni -1.27 7.38 -9.04; Ni -1.31 -2.93 -11.30; Al 3.06 -6.78 -9.14; Ta -1.28 9.36 7.10; Ni -1.29 9.40 -7.05; Ta -1.99 6.52 9.97; Al 3.11 3.30 -11.21; Ni -4.21 1.48 -11.27; Al 0.17 -4.84 -11.20; Ni -4.21 -3.01 -11.07; Ni 4.66 1.42 -11.28; Al -5.35 -0.69 -11.07; Ta 0.93 7.36 9.95; Ni -1.12 5.01 -11.32; Al 3.12 -4.44 -11.20; Ni 1.42 5.14 -11.32; Al -2.93 -5.00 -11.14; Ni 4.97 -2.65 -11.36; Al 6.01 -0.55 -11.17; Ni 1.67 -8.79 -9.10; Ta 2.21 -8.05 9.96; Ni 1.87 -6.63 -11.24; Ni -1.33 -6.76 -11.33; Al -0.01 7.28 -11.09; Ta -1.30 9.32 10.02; Al 0.40 -8.56 -11.17; Ni -1.18 9.66 -11.11"}, "run_times": ["relaxations with the learned potential PET-MAD, which propose the guest's sites, 3 runs (128 to 296 atoms): 245 to 1,041 s each on 16 vCPUs (AMD EPYC).", "r²SCAN relaxation, 3 runs (128 to 129 atoms): 128 to 169 s each on 8 vCPUs (AMD EPYC).", "r²SCAN single point, with a search for lower electronic states, in the DFT code, 12 runs (128 to 297 atoms): 36 to 715 s each on one H200.", "r²SCAN single point, with a search for lower electronic states, in the DFT code, 2 runs (129 atoms): 367 to 381 s each on 16 vCPUs (AMD EPYC).", "PBEsol stresses of the perfect crystal, for its lattice, in the DFT code (2 atoms): 5 s on 16 vCPUs (AMD EPYC).", "PBEsol single point, with a search for lower electronic states, in the DFT code (129 atoms): 141 s on 16 vCPUs (Intel Xeon).", "PBEsol single point, with a search for lower electronic states, in the DFT code, 7 runs (128 to 297 atoms): 19 to 104 s each on one H200.", "RPBE stresses of the perfect crystal, for its lattice, in the DFT code (2 atoms): 7 s on 16 vCPUs (AMD EPYC).", "RPBE single point, with a search for lower electronic states, in the DFT code (129 atoms): 112 s on 16 vCPUs (AMD EPYC).", "RPBE single point, with a search for lower electronic states, in the DFT code (128 atoms): 23 s on one H100.", "r²SCAN relaxation, 8 runs (296 to 297 atoms): 717 to 1,535 s each on 16 vCPUs (AMD EPYC).", "RPBE single point, with a search for lower electronic states, in the DFT code, 6 runs (296 to 297 atoms): 45 to 235 s each on one H200.", "r²SCAN relaxation, 7 runs (296 to 297 atoms): 25 to 31 s each on one H200."]}